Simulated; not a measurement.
{"formula": "LaMgB5O10", "space_group": "P2_1/c", "property": "effective masses", "method": {"name": "r²SCAN without spin–orbit coupling or phonons, as the bare bands' conductivity masses, averaged over each edge's carriers at 300 K", "program": "The DFT code and BoltzTraP2 26.3.1"}, "notes": ["A carrier's mass is the harmonic mean over directions.", "The distance to the next band is the least at one k-point, among the states within 0.1 eV of the edge.", "A density-of-states mass gives the effective density of states at 300 K, and can lie under the conductivity mass where a band isn't parabolic.", "Values are capped at 50 mₑ. A heavier mass is only rough, and the interpolation's noise can make it far too light.", "Coordinates of k are in the reciprocal axes of the conventional cell.", "The remaining notes are on the crystal's structure and ground state.", "The gap in r²SCAN is typically 20 to 30% too narrow, by our tests."], "caution": "Some of these results are doubtful; see the notes after them.", "structure": {"cell": {"a": 8.815, "b": 7.611, "c": 12.689, "beta": 131.69}, "sites": [["La", "4e", 0.0514, 0.1887, 0.2348], ["Mg", "4e", 0.4889, 0.5872, 0.8793], ["B", "4e", 0.0984, 0.6707, 0.6116], ["B", "4e", 0.1594, 0.5934, 0.0103], ["B", "4e", 0.2683, 0.0335, 0.0517], ["B", "4e", 0.3582, 0.585, 0.2702], ["B", "4e", 0.4881, 0.1851, 0.9159], ["O", "4e", 0.0318, 0.7201, 0.9927], ["O", "4e", 0.0811, 0.1043, 0.9137], ["O", "4e", 0.1238, 0.5346, 0.8954], ["O", "4e", 0.2187, 0.7237, 0.243], ["O", "4e", 0.233, 0.5226, 0.6454], ["O", "4e", 0.318, 0.627, 0.5101], ["O", "4e", 0.3247, 0.5373, 0.1424], ["O", "4e", 0.327, 0.0771, 0.8166], ["O", "4e", 0.4367, 0.1559, 0.1237], ["O", "4e", 0.4392, 0.1524, 0.4314]], "relaxed_in": "r²SCAN", "starting_structure": "a measured one from the Crystallography Open Database"}, "values": {"electron_mass_mₑ": "over 50", "electron_masses_by_direction_mₑ": {"along b": 24, "along c": "over 50", "normal to the bc plane": "over 50"}, "electron_density_of_states_mass_mₑ": 31, "effective_density_of_conduction_states_at_300_K_per_cm3": 4.2e+21, "conduction_bottom_at": "zone-boundary point k = (0.5, 0, 0)", "distance_to_the_next_conduction_band_eV": 0.0, "hole_mass_mₑ": 16, "hole_masses_by_direction_mₑ": {"at 12° from a": 11, "at 12° from the normal to the ab plane": 19, "along b": 23}, "hole_density_of_states_mass_mₑ": 13, "effective_density_of_valence_states_at_300_K_per_cm3": 1.2e+21, "valence_top_at": "zone-boundary point k = (0.5, 0.5, 0)", "distance_to_the_next_valence_band_eV": 0.0}, "ground_state": {"method": "r²SCAN", "program": "dft", "energy_above_hull_meV_per_atom": 0, "magnetic_order": "none"}, "notes_on_the_results": {"notes": ["Electrons, whose edge lies at the zone-boundary point k = (0.5, 0, 0): 23.6 mₑ along b, 230 along c and over 2900 normal to the bc plane, with a harmonic mean of 64. Their density-of-states mass, with all bands and valleys, is 30.5 mₑ. Two bands meet at the edge.", "Two bands meet at the valence top.", "HSE06 puts the conduction bottom at zone-boundary point k = (0, 0.5, 0), so the electrons' masses may differ from these.", "A check of the slopes at some points suggests that the interpolation makes the electrons about 9% too light."], "on_the_method": {"known_error": "We have no test on bands as narrow as its electrons' and holes', whose masses depend strongly on the functional, and whose real carriers often hop as small polarons."}}, "run_times": {"this_property": ["r²SCAN single point with band energies, 6 runs (68 atoms, 3×3×3 k-mesh): from 15 s (bands at 2 k-points) to 2.2 min (bands at 320 k-points) on 16 vCPUs (AMD EPYC), summing to 7.6 min.", "BoltzTraP2, band interpolation and Boltzmann transport (68 atoms, 40 bands, 192 irreducible k-points): 11 s on 4 vCPUs (AMD EPYC).", "Together these used 2.0 vCPU-hours."]}}